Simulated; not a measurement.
{"formula": "Pb2ZrTiO6", "space_group": "P4mm", "property": "point defect", "of": {"defect": "O vacancy", "site": ["O", "4d", 0.2584, 0.2584, 0.3537]}, "method": {"name": "DD-RSH-CAM supercell at one k-point, with the atoms held where r²SCAN left them after a search in PBEsol, and corrected for its size", "program": "Our DFT code for the hybrid's energies, with VASP 6.6.1 for the search and the defect's orbitals, our DFT code for the band gap and the permittivities, and pydefect 0.10.1 for the correction", "known_error": "Seven anion vacancies' levels were 0.2 eV from measured ones on average. Those checks against measurement, and any on this hybrid's levels in the notes, took its energies from VASP, and weren't repeated with our DFT code's, which are used here."}, "notes": ["The remaining notes are on the crystal's structure and ground state.", "The gap in r²SCAN is typically 20 to 30% too narrow, by our tests.", "With spin–orbit coupling a gap in r²SCAN is usually too narrow, so it needn't be nearer the real one than the gap without."], "caution": "Some of these results are doubtful; see the notes after them.", "structure": {"cell": {"a": 5.646, "c": 4.324}, "sites": [["Pb", "2c", 0.5, 0, 0], ["Zr", "1a", 0, 0, 0.4384], ["Ti", "1b", 0.5, 0.5, 0.4486], ["O", "1a", 0, 0, 0.8948], ["O", "1b", 0.5, 0.5, 0.8516], ["O", "4d", 0.2584, 0.2584, 0.3537]], "relaxed_in": "r²SCAN", "starting_structure": "a calculated one from the Materials Project"}, "values": {"host_band_gap_eV": 3.89, "stable_charges": [2, 1, 0], "further_charges_may_be_stable": true, "transition_levels": [{"charges": "+2/+1", "above_valence_band_eV": 3.17, "below_conduction_band_eV": 0.72}, {"charges": "+1/0", "above_valence_band_eV": 3.72, "below_conduction_band_eV": 0.17}]}, "ground_state": {"method": "r²SCAN", "program": "our DFT code", "energy_above_hull_meV_per_atom": 21, "magnetic_order": "none"}, "notes_on_the_results": {"notes": ["Charges from +2 to 0 were calculated, in a supercell of 80 atoms whose images lie 11.3 Å apart. There, at one mean-value k-point, away from Γ, VASP relaxed ten defect structures with PBEsol, and then, with r²SCAN, the best at each charge that the defect held. A relaxation stops, often at its first step in the second functional, once it is predicted to gain under 4 meV more in the first or 8 meV in the second, and that gain is counted. One that runs out of steps may have up to 50 meV left. The size correction (after Kumagai and Oba) uses a static permittivity of 20 to 161 by axis. Of three sites it is on the one that is lowest at a charge of +2, by 0.01 and 1.06 eV in PBEsol. Its other charges were started only there, and on another site its levels may differ.", "VASP then ran DD-RSH-CAM on four of the defect's structures and on the perfect cell, with the atoms held. Those are the states that were stable in r²SCAN or might become so, and the hybrid hasn't tested any other charge. The valence-band top is the perfect cell's highest level, moved by r²SCAN's step from its k-point to the true top, and the gap of 3.9 eV is DD-RSH-CAM's by our DFT code. These values leave out spin–orbit coupling, which narrows the ground state's gap by 0.18 eV. DD-RSH-CAM's share of exact exchange falls from 100% at short range to 17% at long range, which is the inverse of the crystal's electronic permittivity, and is half way between at 0.3 Å. Where a band edge is made of d levels whose shell isn't full, DD-RSH-CAM's gap can be far too wide: by 1 to 3 eV in the monoxides from MnO to NiO (Liu et al., 2020, J. Phys.: Condens. Matter 32, 015502). In our tests it is 0.7 eV too wide in TiO₂, whose shell is empty, and in LiCoO₂, whose cobalt has no moment, it is 6.5 eV where HSE06 gives 4.2. Our DFT code then ran each of VASP's DD-RSH-CAM supercells again, with its own PAW files, starting from VASP's spins, and sought no other spin. The hybrid's energies and forces, the potentials for its size corrections and the perfect cell's levels are all our DFT code's. VASP's runs give only the shapes and heights of the defect's orbitals, which decide whether a state counts, and the atoms' shares of the spin.", "As the Fermi level rises through the gap, the defect's charge goes from +2 to +1, then 0. (+2/+1) lies 3.17 eV above the valence-band top and 0.72 eV below the conduction-band bottom. (+1/0) lies 3.72 eV above the valence-band top and 0.17 eV below the conduction-band bottom. No negative state was found to be stable in the gap.", "Counting from the valence-band top, the study from r²SCAN's energies, in HSE06's gap of 3.5 eV, has (+2/+1) at 2.92 eV; (+1/0) unsettled at 3.19 eV. That puts (+2/+1) 0.55 eV below HSE06's conduction-band bottom. That study's energy at a charge of +1 isn't plain r²SCAN's, whose self-interaction tends to spread a carrier. The trapped electron's energy is taken from its orbital, as calculated in the same structure without that carrier.", "At a charge of +2, one O atom nearby moves 2.8 Å, into the empty site (so that the vacancy is then on that atom's site), and then has 1 Ti at 1.91 Å and 1 Zr at 2.08 Å. At a charge of +1, with one unpaired electron and 85% of the atoms' spin on one Ti, one O atom nearby moves 2.8 Å, into the empty site (so that the vacancy is then on that atom's site), and then has 1 Ti at 1.92 Å and 1 Zr at 2.07 Å. At a charge of 0, its nearest Ti (at first 1.97 Å away) moves about 0.1 Å outwards, and its nearest Zr (at first 2.10 Å away) moves about 0.1 Å outwards.", "At a charge of +2, DD-RSH-CAM leaves a force of 1.2 eV/Å, net of any in the perfect cell, on an atom, so that state might gain up to some tenths of an eV by relaxing. With self-interaction taken out, the study in r²SCAN traps an electron 0.55 eV from the conduction-band bottom, at a charge of +1. Methods can differ by half an eV or more on such a carrier, even on one structure.", "No run was made at a negative charge, since the search stops where PBEsol shows no level of the defect's own for more electrons, so such a state isn't ruled out.", "At a charge of +2 and +1 the vacancy has moved from the site that is named to a neighbouring one, which may be of another kind. Only the nearest neighbours are listed, so longer bonds may be left out."]}, "run_times": {"this_property": ["Our DFT code, r²SCAN DFPT permittivity and Born charges with their ground state (10 atoms, 72 k-points, further k-points of its own for the field's response): 14 s on 4 vCPUs (AMD EPYC).", "Our DFT code, RPA@r²SCAN dielectric matrix at one q-point with its ground state (10 atoms, 4 k-points, 1,237 empty bands, 150 eV screening cutoff): 17 s on 16 vCPUs (AMD EPYC).", "Our DFT code, DD-RSH-CAM single point (10 atoms, 64 k-points): 17 s on 16 vCPUs (Intel Xeon 6975P-C).", "Our DFT code, DD-RSH-CAM's screened stand-in single point with band energies (10 atoms, 64 k-points, bands at 2 k-points): 37 s on 16 vCPUs (AMD EPYC).", "Our DFT code, r²SCAN single point (10 atoms, 72 k-points): 4 s on 4 vCPUs (AMD EPYC 9R45).", "Our DFT code, HSE06 single point with band energies (10 atoms, 64 k-points, bands at 2 k-points): 24 s on 16 vCPUs (Intel Xeon 6975P-C).", "Our DFT code, r²SCAN single point with band energies (10 atoms, 175 k-points, bands at 4 k-points): 6 s on 4 vCPUs (AMD EPYC).", "Our DFT code, r²SCAN DFPT Γ-point phonons, permittivity and Born charges with their ground state (10 atoms, 72 k-points, further k-points of its own for the field's response): 61 s on 4 vCPUs (Intel Xeon 6975P-C).", "Our DFT code, r²SCAN DFPT Γ-point phonons with their ground state (10 atoms, 250 k-points): 62 s on 4 vCPUs (Intel Xeon 6975P-C).", "pydefect, finite-size charge corrections, 20 runs: 2 to 5 s each on 4 vCPUs, summing to 54 s.", "Our DFT code, DD-RSH-CAM single point of a supercell, 5 runs (1 k-point): from 4.1 min (79 atoms) to 22 min (79 atoms, spin-polarised) on 4 vCPUs (Intel Xeon), summing to 50 min.", "Its runs, timed or not, include those on the perfect crystal, and the semilocal search for the defect's structures."]}}